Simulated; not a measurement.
{"material": "amorphous Ge₄₀Sb₂₁Te₃₉", "family": "selector and phase-change alloys", "design": {"base": "Ge", "second": "Te", "second_percent": 39, "third": "Sb", "third_percent": 21, "fourth": null, "fourth_percent": 0}, "nominal_atomic_percent": {"Ge": 40.0, "Sb": 21.0, "Te": 39.0}, "method": "One cell of this glass, which learned potentials quenched from the melt and DFT then relaxed. One cell's values scatter about the glass's. The melts were cooled under a load, which was chosen to bring six trial glasses near their measured densities. So fast a quench leaves more disorder than a real glass has, and the composition may really crystallise or unmix. VASP then calculated the cells in r²SCAN+rVV10 at one k-point, without spin. A cell counts as relaxed if no force is over 0.15 eV/Å. A learned potential proposes how the ions follow a strain or a field, and directions in which it slides are pinned. That can leave one cell's modulus a fifth too high. The moduli are Voigt's averages, an upper bound. Neighbours are counted within 0.4 Å of the sum of their covalent radii but not across four-membered rings, and their means are over the atoms. The mean bond length averages each kind of bond's median. The formation energy is from the elements' crystals and molecules, whose runs had their own cutoff and k-meshes, with no correction. The electrons' responses are plain r²SCAN's. The spectrum is of independent electrons on a finer mesh, with the empty bands raised by HSE06's shift. Tauc's line is fitted where α is 100,000 to 400,000 per cm. The index is at 1550 nm, from that spectrum alone. The index leaves out the defects' absorption, below the Tauc gap or under 0.25 eV in r²SCAN. A nearly gapless cell's index can be a fifth from the others'.", "check_against_measurements": {"summary": "Against measurements on chalcogenide films and glasses, this method's mean error, and its root-mean-square error in a change, were: density 3% low and 4% (32 cases, and 1 with no value); Young's modulus 14% low and 20% (32 cases); index 7% high and 11% (18 cases); dielectric constant κ 4% high and 24% (8 cases, and 2 with no value); Tauc gap 22% low and 29% (27 cases). Over amorphous materials of all sorts, they were 1% high and 2% for 50 bond lengths, and 1% high and 13% for 53 coordination numbers. Between like materials the Tauc gap did no better than predicting no change. There were too few cases to judge dielectric constant κ. No formation energy or thermal conductivity was compared.", "properties": {"density": {"bar": "met", "least_change_taken_as_resolved": "10%"}, "Young's modulus": {"bar": "missed, with an error in a change of 20%, against a bar of 13% and 44% for predicting no change", "least_change_taken_as_resolved": "22%"}, "refractive index": {"bar": "missed, with an error in a change of 11%, against a bar of 3.5% and 22% for predicting no change", "least_change_taken_as_resolved": "13%"}, "mean bond length": {"bar": "missed, with an error in a change of 2.7% among films, against a bar of 2% and 22% for predicting no change", "least_change_taken_as_resolved": "4%"}, "mean coordination number": {"bar": "missed, with an error in a change of 13% (15% among films), against a bar of 10% and 69% for predicting no change", "least_change_taken_as_resolved": "17%"}}, "failed": {"Tauc gap, between like materials": "an error in a change of 29%, against a bar of 9% and 24% for predicting no change"}}, "atoms_in_the_cell": {"Ge": 41, "Sb": 22, "Te": 40}, "density_g_per_cm3": 5.677, "youngs_modulus_gpa": 30.245, "mean_coordination": 3.204, "mean_bond_length_angstrom": 2.758, "formation_energy_ev_per_atom": 0.084, "bulk_modulus_gpa": 23.351, "shear_modulus_gpa": 11.776, "failures": [], "structure_from_the_learned_potential": {"cubic_cell_side_angstrom": 14.562, "positions_angstrom": {"Ge": [[12.36, 5.993, 11.135], [2.085, 1.405, 10.483], [4.377, 5.387, 0.566], [5.493, 1.602, 12.799], [9.575, 11.207, 10.649], [5.051, 0.674, 7.718], [1.099, 2.22, 5.347], [4.922, 9.643, 1.26], [5.627, 10.835, 5.168], [4.916, 8.62, 8.245], [3.387, 8.65, 10.243], [8.39, 4.738, 1.933], [4.667, 4.884, 7.891], [8.208, 7.615, 13.454], [0.62, 4.785, 1.887], [10.317, 12.877, 8.908], [4.185, 6.912, 6.624], [13.056, 7.956, 4.304], [7.308, 3.312, 13.062], [3.6, 1.418, 14.41], [3.995, 2.787, 6.856], [7.977, 13.669, 0.505], [5.099, 7.081, 4.253], [1.121, 14.346, 5.862], [4.421, 8.069, 12.409], [11.277, 3.183, 4.95], [14.06, 6.111, 5.743], [12.584, 14.289, 14.095], [2.271, 11.442, 8.029], [12.567, 12.465, 7.866], [7.228, 10.493, 10.543], [4.224, 12.232, 12.918], [12.159, 6.575, 0.135], [10.606, 0.477, 10.11], [11.515, 3.029, 12.862], [9.835, 5.186, 5.499], [10.714, 14.521, 12.527], [4.656, 10.956, 7.518], [7.279, 8.736, 8.892], [7.032, 12.383, 3.756], [1.253, 12.608, 0.657]], "Sb": [[14.502, 1.613, 14.046], [13.871, 3.866, 4.285], [3.559, 2.386, 4.209], [8.918, 10.142, 7.263], [13.705, 12.607, 5.192], [3.52, 4.68, 10.343], [9.454, 13.104, 4.674], [10.28, 2.336, 2.593], [8.177, 13.002, 7.297], [1.784, 14.06, 8.415], [12.472, 10.968, 1.606], [12.749, 1.781, 9.079], [11.2, 13.613, 1.758], [6.071, 14.497, 2.415], [7.642, 1.74, 7.452], [10.514, 7.151, 7.216], [8.926, 6.77, 9.646], [13.888, 13.76, 9.839], [12.956, 0.421, 3.582], [1.58, 7.306, 7.027], [9.251, 8.685, 2.715], [0.594, 10.077, 6.363]], "Te": [[7.335, 8.792, 5.324], [8.133, 1.166, 4.127], [2.459, 3.788, 13.833], [10.426, 8.843, 0.041], [13.986, 7.198, 12.853], [9.127, 1.455, 14.038], [9.872, 12.073, 13.076], [13.63, 11.986, 13.48], [6.377, 9.838, 12.999], [1.496, 3.207, 7.771], [3.745, 9.517, 3.823], [6.298, 3.235, 1.047], [13.097, 9.895, 8.258], [7.214, 4.62, 8.073], [6.501, 13.731, 12.727], [13.784, 3.527, 11.297], [11.432, 0.938, 6.307], [12.704, 5.534, 7.916], [4.74, 1.832, 10.231], [2.295, 14.277, 12.676], [3.459, 13.88, 4.858], [12.735, 3.507, 0.723], [3.227, 5.291, 3.195], [10.237, 5.346, 12.803], [14.447, 7.411, 2.045], [11.101, 10.459, 4.291], [4.091, 12.325, 1.078], [1.481, 6.861, 9.883], [0.937, 0.463, 1.902], [5.718, 12.365, 9.52], [7.451, 4.797, 4.443], [5.716, 5.844, 11.908], [7.602, 10.899, 1.736], [8.485, 1.902, 10.161], [6.94, 7.127, 1.252], [0.458, 11.216, 2.839], [11.133, 6.219, 3.402], [1.975, 10.793, 10.538], [2.848, 8.069, 14.434], [10.704, 8.836, 10.759]]}}, "structure_relaxed_by_dft": {"cubic_cell_side_angstrom": 14.655, "positions_angstrom": {"Ge": [[12.088, 5.844, 11.227], [2.071, 1.285, 10.561], [4.359, 5.372, 0.687], [5.468, 1.585, 12.895], [9.563, 11.34, 10.74], [5.385, 0.829, 7.836], [1.204, 2.23, 5.348], [4.841, 9.665, 1.391], [5.554, 11.004, 5.181], [4.962, 8.738, 8.295], [3.429, 8.775, 10.295], [8.364, 4.804, 1.962], [4.66, 4.959, 7.885], [8.754, 7.755, 13.47], [0.783, 4.591, 1.931], [10.284, 12.99, 8.987], [4.261, 7.041, 6.633], [13.234, 7.99, 4.205], [7.234, 3.378, 13.119], [3.617, 1.307, 14.543], [4.117, 2.781, 6.88], [7.954, 13.804, 0.476], [5.108, 7.172, 4.239], [1.2, 14.417, 5.859], [4.438, 8.163, 12.459], [11.385, 3.122, 5.011], [14.123, 6.145, 5.765], [12.546, 14.437, 14.242], [2.308, 11.475, 8.152], [12.52, 12.523, 7.82], [7.239, 10.542, 10.619], [4.347, 12.17, 12.997], [12.463, 6.47, 0.247], [10.595, 0.483, 10.25], [11.615, 2.991, 13.075], [9.925, 5.213, 5.563], [10.615, 14.58, 12.688], [4.686, 11.09, 7.59], [7.359, 8.817, 8.931], [7.087, 12.448, 3.717], [1.201, 12.365, 0.465]], "Sb": [[14.63, 1.473, 14.075], [14.002, 3.888, 4.319], [3.718, 2.303, 4.228], [8.905, 10.243, 7.221], [13.891, 12.614, 5.231], [3.433, 4.721, 10.325], [9.466, 13.351, 4.746], [10.264, 2.362, 2.574], [8.146, 13.064, 7.357], [1.7, 14.084, 8.463], [12.302, 11.228, 1.764], [12.805, 1.637, 9.194], [11.171, 14.1, 1.954], [5.991, 14.462, 2.331], [7.844, 2.183, 7.574], [10.682, 7.306, 7.188], [9.238, 7.023, 9.749], [13.92, 13.678, 9.849], [13.303, 0.334, 3.682], [1.648, 7.291, 7.032], [9.32, 8.723, 2.764], [0.747, 10.053, 6.466]], "Te": [[7.315, 8.932, 5.264], [8.071, 1.291, 4.084], [2.534, 3.772, 14.012], [10.877, 8.863, 0.211], [13.916, 7.087, 12.729], [9.023, 1.515, 14.143], [9.753, 12.138, 13.193], [13.467, 12.063, 13.63], [6.452, 9.849, 13.063], [1.601, 3.126, 7.838], [3.604, 9.585, 3.932], [6.248, 3.337, 1.079], [13.173, 9.914, 8.241], [7.246, 4.926, 8.122], [6.526, 13.819, 12.785], [13.693, 3.487, 11.3], [11.521, 0.78, 6.247], [12.797, 5.617, 7.976], [4.716, 1.888, 10.298], [2.361, 14.254, 12.754], [3.492, 13.924, 4.762], [12.97, 3.46, 0.738], [3.285, 5.254, 3.347], [10.188, 5.255, 13.162], [0.005, 7.23, 1.957], [11.059, 10.637, 4.394], [4.143, 12.318, 1.097], [1.467, 7.02, 9.881], [0.994, 0.179, 1.745], [5.737, 12.449, 9.656], [7.486, 5.08, 4.487], [5.628, 5.893, 11.834], [7.738, 10.955, 1.709], [8.692, 2.24, 10.294], [7.268, 7.138, 1.068], [0.302, 11.098, 2.769], [11.241, 6.258, 3.45], [1.954, 10.881, 10.673], [2.796, 8.399, 14.397], [10.922, 9.107, 10.846]]}}, "run_times": ["melt and quench on a learned NEP in LAMMPS, and an anneal on PET-MAD-S 1.6, 6 runs (97 to 103 atoms): 1,094 to 1,208 s each on 4 vCPUs (AMD EPYC).", "r²SCAN+rVV10 relaxation in VASP, 6 runs (97 to 103 atoms): 450 to 2,589 s each on 16 vCPUs (AMD EPYC, Intel Xeon).", "r²SCAN response to a field in VASP, 3 runs (97 to 103 atoms): 3,235 to 4,448 s each on 16 vCPUs (AMD EPYC).", "r²SCAN+rVV10 force constants in VASP, 3 runs (97 to 103 atoms): 387 to 688 s each on 16 vCPUs (AMD EPYC, Intel Xeon).", "r²SCAN+rVV10 elastic constants in VASP, 6 runs (97 to 103 atoms): 874 to 1,640 s each on 16 vCPUs (AMD EPYC, Intel Xeon).", "HSE06 levels in VASP, 4 runs (97 to 103 atoms): 154 to 333 s each on 16 vCPUs (AMD EPYC, Intel Xeon).", "r²SCAN optical spectrum in VASP, 4 runs (97 to 103 atoms): 464 to 871 s each on 16 vCPUs (AMD EPYC, Intel Xeon).", "r²SCAN response to a field in VASP, with no result: 126 s on 16 vCPUs (AMD EPYC)."]}